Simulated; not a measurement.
{"guest": "N", "face": "NbSi₂(10-12)", "about": "N on the face and between the atoms under it. That bears on whether it gathers at the face of a growing film of NbSi2, or is buried in it. The face was cut from the crystal with a = 4.81, c = 6.61 Å, with Si outermost.", "coverage": "5 N atoms in the cell, or 4.9 on each nm². One goes under the face while the others stay on their sites.", "method": "Plane-wave PAW DFT in VASP 6.6.1, with its usual datasets at 450 eV. rev-vdW-DF2 made the structures, from the proposals of the learned potential PET-MAD. RPBE, BEEF-vdW and r²SCAN+rVV10 are single points on those, with all lengths scaled to each one's own lattice. The face is an ideal one, in a small cell with no other defect, and energies are electronic unless they say otherwise. The slab is Nb24Si52, 10.2 Å thick with its lowest 24 atoms held, in a cell of 1.02 nm² by 23.9 Å. Its k-mesh is 2×2 shifted for structures and 4×3 shifted for energies, which are extrapolated from a Gaussian smearing of 0.2 eV, and have a dipole correction. The slab's runs have no spin, and each state was tested for a magnet from one start in rev-vdW-DF2. As the clean slab relaxed, an atom moved by 0.39 Å from the ideal cut. Against rev-vdW-DF2's, lengths are +0.5% in RPBE, +0.0% in BEEF-vdW, -0.4% in r²SCAN+rVV10. A depth is measured from the surface that a ball of radius 4 Å traces as it rolls over the film's nuclei. An atom is on the face where that is negative, shallow down to 2.15 Å, and deep from there to 4.3 Å.", "search": "PET-MAD relaxed 64 layers on the lone atom's sites, and DFT 3 of them. The layer is the lowest whose atoms all stay apart and on the face. It was then lowered by 1 move of a single atom to a better site on the face. The atom that goes under is PET-MAD's most weakly bound, among those whose removal moves no other by over 0.9 Å, if there are any. PET-MAD relaxed 480 starts of that atom, on the face and under it, and found 163 minima that leave the other atoms on their sites. DFT relaxed the lowest few of each zone, and also started in up to three shallow holes where PET-MAD has no minimum. A zone's state is the lowest that ended there. Any structure in which whole planes of the film had slid was set aside, even if lower, since these values are for the unfaulted film. PET-MAD then tried 96 bands between near minima, and 48 pushes of the atom. A top is the highest saddle that DFT converged on the lowest route that was found between two states, and was followed down on both sides. A route may begin at any site on the face whose depth is less than −0.8 Å, since moves along the face are taken to be easier. A lower state or route may exist, and a hop this near the face needn't have the bulk's barrier. Last, as a test, each buried state with a film atom over 0.6 Å off its clean site was shaken at random, by about 0.08 Å an atom, and relaxed again. One such shake can miss an unstable state.", "known_errors": ["Our check against measurements, mostly quoted ones, had only lone atoms in pure metals, with no halogen and only two on a lattice site. It added the interstitials' zero-point energies. For the deepest H's energy against the enthalpy of solution in the bulk, in 14 cases (H), rev-vdW-DF2 was off by a mean 0.11 eV (24% of their mean size), and by 21% in the changes between them, which met our mark. The first figure is 42% in RPBE, 52% in BEEF-vdW and 23% in r²SCAN+rVV10. For the face's state against the deepest, beside the enthalpy of segregation, in 15 cases (C, S, Si and H), rev-vdW-DF2 was off by a mean 0.29 eV (23% of their mean size), and by 56% in the changes between them, which missed our mark. The first figure is 25% in RPBE, 25% in BEEF-vdW and 30% in r²SCAN+rVV10. Those on a lattice site were off by 0.70 eV (50%) and 0.75 eV (79%), against measurements that we had marked beforehand as weak.", "For the barriers against measured ones, most of which are of diffusion in the bulk and were set beside the inner hop's, in 15 cases (C, H, N and O), rev-vdW-DF2 was off by a mean 0.24 eV (18% of their mean size), and by 34% in the changes between them, which missed our mark. The first figure is 17% in RPBE, 19% in BEEF-vdW and 19% in r²SCAN+rVV10.", "In random samples, the differences between a case's states and tops moved by a mean 0.01 eV (1% of their mean size) and at most 0.10 eV, in 174 cases, with two more k-points each way in rev-vdW-DF2. Lone atoms' formation energies then moved by a mean 0.01 eV (1% of their mean size) and at most 0.14 eV, in 171 cases. The Bader charges' grid wasn't tested.", "Our DFT code, a second code with its own datasets, differed on the energies between states and tops by a mean 0.02 eV (1% of their mean size) and at most 0.14 eV, in 122 cases, and in r²SCAN+rVV10 by a mean 0.02 eV (1% of their mean size) and at most 0.15 eV, in 122 cases. It didn't repeat the formation energies.", "On lattice sites, a larger slab moved those differences in rev-vdW-DF2 by a mean 0.11 eV (13% of their mean size) and at most 0.53 eV, in 18 cases, and the formation energies by a mean 0.09 eV (5% of their mean size) and at most 0.59 eV, in 20 cases.", "Between the atoms, a larger slab moved those differences in rev-vdW-DF2 by a mean 0.08 eV (4% of their mean size) and at most 0.37 eV, in 9 cases, and the formation energies by a mean 0.05 eV (4% of their mean size) and at most 0.20 eV, in 9 cases.", "With three times the starts, on the same potential, 1 of 119 states and 1 of 15 tops were new or over 0.05 eV lower."], "states": {"on the face": {"mean_formation_energy_eV": {"from": "NH3 less 3/2 H2, in the gas", "rev-vdW-DF2": -0.25, "RPBE": 0.2, "BEEF-vdW": -0.1, "r²SCAN+rVV10": -0.16, "range": "0.45 eV, 254% of their mean size", "signs": "differ"}, "in_rev-vdW-DF2": {"depth_Å": -0.57, "height_over_the_clean_face's_outermost_atoms_Å": 0.19, "nearest_neighbours_Å": {"Si": [1.73, 1.88, 1.88], "Nb": [2.26]}, "nearest_other_guest_Å": 2.56, "bader_charge_e": -2.08, "largest_move_of_a_film_atom_Å": 1.01, "strain_energy_of_the_film_without_its_guests_on_the_structures_mesh_eV": 3.11, "wavenumbers_cm-1": "435 546 759", "it_and_its_neighbours_Å": "N 0.00 0.00 0.19; Si 1.28 -0.81 -0.67; Si -1.25 -1.38 0.43; Si 0.36 1.85 0.12; Nb -1.37 0.54 -1.53; N -2.55 -0.29 0.17; N -1.29 2.29 -0.17; N -2.59 5.18 0.27; N 2.67 -0.49 0.25"}}, "shallow": {"energy_over_that_on_the_face_eV": {"rev-vdW-DF2": 0.52, "RPBE": 0.6, "BEEF-vdW": 0.58, "r²SCAN+rVV10": 0.64, "range": "0.12 eV, 21% of their mean size", "signs": "agree"}, "in_rev-vdW-DF2": {"depth_Å": 0.4, "height_over_the_clean_face's_outermost_atoms_Å": -0.77, "nearest_neighbours_Å": {"Si": [1.82, 1.87], "Nb": [2.0, 2.34]}, "nearest_other_guest_Å": 2.71, "bader_charge_e": -1.88, "largest_move_of_a_film_atom_Å": 1.37, "strain_energy_of_the_film_without_its_guests_on_the_structures_mesh_eV": 3.89, "wavenumbers_cm-1": "380 494 628", "it_and_its_neighbours_Å": "N 0.00 0.00 -0.77; Si -0.59 -0.29 -2.46; Si -1.24 -0.27 0.60; Nb 0.87 1.73 -1.26; Nb 1.83 -1.33 -1.38; N -4.04 -2.35 0.20; N -2.69 0.30 -0.21; N -4.05 3.23 0.30; N 0.79 -2.39 0.24"}}, "deep": {"energy_over_that_on_the_face_eV": {"rev-vdW-DF2": 1.54, "RPBE": 1.64, "BEEF-vdW": 1.67, "r²SCAN+rVV10": 1.63, "range": "0.13 eV, 8% of their mean size", "signs": "agree"}, "in_rev-vdW-DF2": {"depth_Å": 2.23, "height_over_the_clean_face's_outermost_atoms_Å": -2.64, "nearest_neighbours_Å": {"Si": [1.73, 1.74], "Nb": [2.06]}, "nearest_other_guest_Å": 3.11, "bader_charge_e": -2.08, "largest_move_of_a_film_atom_Å": 1.07, "strain_energy_of_the_film_without_its_guests_on_the_structures_mesh_eV": 3.4, "wavenumbers_cm-1": "345 620 794", "it_and_its_neighbours_Å": "N 0.00 0.00 -2.64; Si -1.44 -0.37 -1.75; Si 1.27 1.17 -2.79; Nb -0.02 -1.28 -4.25; N 1.17 -5.31 0.23; N 2.36 -2.58 -0.11; N 1.03 0.26 0.29; N -3.62 -5.28 0.23"}}}, "barriers": {"rates": "By transition-state theory for one atom, at kT/h over the highest in free energy of the top and the two states, with no tunnelling or count of equivalent paths. Only that atom vibrates, harmonically and as in rev-vdW-DF2, with modes under 50 cm⁻¹ raised to that. At a top it has the two modes across its own motion.", "°C": [200, 300, 400], "from the face to the shallow state": {"route": "PET-MAD's route has 1 saddle. DFT tried the tops of 3 routes.", "inward": {"barrier_eV": {"rev-vdW-DF2": 1.12, "RPBE": 1.09, "BEEF-vdW": 1.09, "r²SCAN+rVV10": 1.35, "range": "0.26 eV, 22% of their mean size"}, "rev-vdW-DF2_zero_point_change_to_the_top_eV": -0.04, "rev-vdW-DF2_prefactor_at_300_°C_per_s": "1.1e+13", "log10_rate_constant_per_s": {"rev-vdW-DF2": [1.5, 3.6, 5.0], "RPBE": [1.8, 3.8, 5.2], "BEEF-vdW": [1.8, 3.8, 5.2], "r²SCAN+rVV10": [-0.9, 1.5, 3.3], "range": [2.7, 2.3, 1.9]}}, "outward": {"barrier_eV": {"rev-vdW-DF2": 0.59, "RPBE": 0.49, "BEEF-vdW": 0.51, "r²SCAN+rVV10": 0.7, "range": "0.21 eV, 37% of their mean size"}, "rev-vdW-DF2_zero_point_change_to_the_top_eV": -0.02, "rev-vdW-DF2_prefactor_at_300_°C_per_s": "9.2e+12", "log10_rate_constant_per_s": {"rev-vdW-DF2": [6.8, 7.9, 8.7], "RPBE": [7.9, 8.8, 9.5], "BEEF-vdW": [7.7, 8.7, 9.3], "r²SCAN+rVV10": [5.7, 7.0, 7.9], "range": [2.2, 1.8, 1.6]}}, "top_in_rev-vdW-DF2": {"depth_Å": -0.43, "height_over_the_clean_face's_outermost_atoms_Å": 0.04, "nearest_neighbours_Å": {"Si": [1.75], "Nb": [1.86]}, "nearest_other_guest_Å": 2.6, "bader_charge_e": -1.43, "largest_move_of_a_film_atom_Å": 1.55, "strain_energy_of_the_film_without_its_guests_on_the_structures_mesh_eV": 4.26, "wavenumbers_cm-1": "284 838", "it_and_its_neighbours_Å": "N 0.00 0.00 0.04; Si -1.23 -0.89 0.90; Nb 1.09 0.95 -1.12; N -3.68 -3.07 0.21; N -2.56 -0.41 -0.16; N -3.76 2.56 0.27; N 1.17 -2.96 0.17"}, "minima_on_its_two_sides_in_rev-vdW-DF2": {"outer": {"is": "on the face", "depth_Å": -0.99, "eV_against_the_top_on_the_structures_mesh": -0.57}, "inner": {"is": "shallow", "depth_Å": 0.4, "eV_against_the_top_on_the_structures_mesh": -0.57}}}, "from the shallow state to the deep state": "Unknown, which doesn't show that it's high. The search with the potential found no route."}, "run_times": ["rev-vdW-DF2 single points on a crystal at several volumes in VASP (9 atoms): 774 s on 16 vCPUs (AMD EPYC).", "RPBE single points on a crystal at several volumes in VASP (9 atoms): 153 s on 16 vCPUs (AMD EPYC).", "BEEF-vdW single points on a crystal at several volumes in VASP (9 atoms): 795 s on 16 vCPUs (AMD EPYC).", "r²SCAN+rVV10 single points on a crystal at several volumes in VASP (9 atoms): 637 s on 16 vCPUs (AMD EPYC).", "a search with the learned potential PET-MAD, 10 runs (76 to 81 atoms): 27 to 3,368 s each on 16 vCPUs (AMD EPYC, Intel Xeon).", "rev-vdW-DF2 relaxation of a slab in VASP, with the learned potential PET-MAD choosing the steps, 26 runs (76 to 81 atoms): 288 to 1,762 s each on 16 vCPUs (AMD EPYC, Intel Xeon).", "rev-vdW-DF2 single point on a slab in VASP, with Bader's charges by critic2, 8 runs (76 to 81 atoms): 550 to 1,047 s each on 16 vCPUs (AMD EPYC, Intel Xeon).", "RPBE, BEEF-vdW and r²SCAN+rVV10 single points on a slab in VASP, 5 runs (76 to 81 atoms): 3,968 to 5,394 s each on 16 vCPUs (AMD EPYC, Intel Xeon).", "rev-vdW-DF2 test for spin in VASP (76 atoms): 903 s on 16 vCPUs (AMD EPYC).", "rev-vdW-DF2 test for spin, force constants of a guest, and single point without it in VASP, 4 runs (81 atoms): 1,721 to 2,542 s each on 16 vCPUs (AMD EPYC, Intel Xeon).", "rev-vdW-DF2 search for a saddle in VASP, with the learned potential PET-MAD choosing the steps, 3 runs (81 atoms): 1,113 to 1,952 s each on 16 vCPUs (Intel Xeon).", "rev-vdW-DF2 relaxations from a saddle's two sides in VASP, with the learned potential PET-MAD choosing the steps (81 atoms): 3,077 s on 16 vCPUs (Intel Xeon).", "rev-vdW-DF2 band between two minima in VASP, with the learned potential PET-MAD choosing the steps (81 atoms): 9,526 s on 32 vCPUs (Intel Xeon).", "rev-vdW-DF2 relaxation of a molecule, and its single points in four functionals, in VASP, 2 runs (2 to 4 atoms): 132 to 197 s each on 16 vCPUs (AMD EPYC, Intel Xeon)."]}